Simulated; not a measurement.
{"formula": "Ca3Ti2Si4O14", "space_group": "C2/c", "property": "orbital make-up of the electronic states", "method": {"name": "r²SCAN+U (U = 1.4 eV on Ti), with Löwdin's projections of the states", "program": "our DFT code", "known_error": "In our tests on eleven compounds of Cr to Ni, VASP's U, which acts on other orbitals than our DFT code's, gave the d states 1 to 9 points more of the valence edge, in one made the lowest empty state another band's, and moved the d states' centre up by up to 0.4 eV and the anion's p down by up to 0.6 in the five where those were compared, while another choice of orbitals often changes a share by 10 to 60% of itself."}, "notes": ["Our DFT code projects the states on free atoms' orbitals, made orthogonal by Löwdin's method, and our own script averages over energy, so counts and shares are approximate.", "A shell's centre is the mean energy of the middle 80% of its filled states, over all its element's atoms, and its marks are the means around their 10% and 90% points. Its count includes its share of the bonds, so a formally empty shell has one too.", "What a shell has below the lowest energy that is counted, as in the 2s bands of N, O and F, is left out, so its count can be short.", "Energies are from the valence-band top, and states are counted down to −12 eV. A shell may have gaps between its marks, so its centre is a mean and needn't be a level. Weight in a distant band can pull a mark far out, and the centre too.", "The U lowers the filled states of the shell that it acts on and raises the empty ones, so these figures depend on its size.", "The shares of the highest filled and the lowest empty state are means over any states that are degenerate with them. Those within 0.3 eV can differ, since a flatter band nearby can outweigh that state.", "The rest of the states lies in shells that aren't named, such as most elements' outer s, or in no orbital, as between the atoms. Most metals' empty p shells aren't projected on, so their neighbours' counts and shares take in part of that weight.", "The empty d shell of Ca is projected on for the shares, and not for the counts.", "The d shell of Ca is wide enough to take in part of the neighbours' states, so its weight in the filled states can be too high.", "The remaining notes are on the crystal's structure and ground state.", "r²SCAN+U can choose the wrong magnetic order, or give one to a crystal that really has none.", "A U can give moments to a compound with one d electron that really has none, as it does the metal SrVO₃, and VO₂, whose ions really pair."], "caution": "The crystal's structure or ground state is in some doubt; see the notes after the results.", "structure": {"cell": {"a": 17.005, "b": 7.718, "c": 10.076, "beta": 123.73}, "sites": [["Ca", "4e", 0, 0.3379, 0.25], ["Ca", "8f", 0.2001, 0.0359, 0.4636], ["Ti", "4a", 0, 0, 0], ["Ti", "4e", 0, 0.7902, 0.25], ["Si", "8f", 0.1275, 0.3478, 0.6459], ["Si", "8f", 0.1769, 0.288, 0.1526], ["O", "8f", 0.0531, 0.4127, 0.6856], ["O", "8f", 0.0709, 0.0269, 0.726], ["O", "8f", 0.0886, 0.2089, 0.5025], ["O", "8f", 0.0996, 0.1705, 0.0045], ["O", "8f", 0.1687, 0.49, 0.091], ["O", "8f", 0.1823, 0.2868, 0.3158], ["O", "8f", 0.2223, 0.282, 0.8187]], "relaxed_in": "r²SCAN+U (U = 1.4 eV on Ti)", "starting_structure": "a calculated one from the Materials Project"}, "values": {"filled_shells": {"Ti 3d": {"electrons_per_atom": 2.1, "centre_eV": -3.25, "lower_mark_eV": -6.9, "upper_mark_eV": -0.1}, "Si 3p": {"electrons_per_atom": 0.9, "centre_eV": -7.64, "lower_mark_eV": -9.9, "upper_mark_eV": -5.3}, "O 2p": {"electrons_per_atom": 5.2, "centre_eV": -5.66, "lower_mark_eV": -8.7, "upper_mark_eV": -3.8}}, "shares_within_0.3_eV_of_the_valence_band_top_percent": {"Ti 3d": 84, "O 2p": 13, "Si 3p": 1, "Ca 3d": 1, "the rest": 2}, "shares_within_0.3_eV_of_the_conduction_band_bottom_percent": {"Ti 3d": 88, "O 2p": 7, "Ca 3d": 1, "Si 3p": 1, "the rest": 3}, "shares_of_the_highest_filled_state_percent": {"Ti 3d": 78, "O 2p": 19, "Si 3p": 1, "Ca 3d": 1, "the rest": 1}, "shares_of_the_lowest_empty_state_percent": {"Ti 3d": 88, "O 2p": 7, "Ca 3d": 1, "Si 3p": 1, "the rest": 3}, "other_spins_edge_below_the_valence_band_top_eV": 2.76, "other_spins_edge_above_the_conduction_band_bottom_eV": 0.59, "top_and_bottom_have_opposite_spins": false}, "ground_state": {"method": "r²SCAN+U", "program": "our DFT code", "energy_above_hull_meV_per_atom": 54, "magnetic_order": "ferromagnetic", "kind_of_order_is_decided_in_this_method": false}, "notes_on_the_results": {"notes": ["The remaining notes are on the crystal's structure and ground state.", "The magnetic order is undecided, since the lowest states are too close to rank with confidence.", "The electrons with a U may settle in several states, and this is the lowest that a search found in this cell."]}, "run_times": {"this_property": ["Our DFT code, r²SCAN+U single point with density of states, 2 runs (46 atoms, 4×4×4 k-mesh, 9×9×9 k-mesh for the density of states, spin-polarised): 6.8 to 7.5 min each on 16 vCPUs (AMD EPYC).", "Of these, the runs added for the analysis of the shells (methods run: r²SCAN+U) used 1.8 vCPU-hours.", "Of these, the runs added for the analysis of the band edges (methods run: r²SCAN+U) used 2.0 vCPU-hours.", "A calculation may also rest on runs that weren't added for it."]}}